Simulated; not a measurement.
{"material": "amorphous Al₆₉Si₃₁ oxide", "nominal_atomic_percent": {"Al": 25.99, "O": 62.34, "Si": 11.68}, "how_its_cells_were_made": "The learned potential PET-MAD-S 1.6 cooled 6 melts of about 100 atoms (starting temperature 3700 to 4400 K) at 81 to 96 K/ps, with its pressure corrected to DFT's, to 45% of their starting temperature, and then to 300 K in a few ps. VASP, in r²SCAN+rVV10 without spin, then relaxed each glass's atoms and volume at 0 K. Springs kept the hot anions from pairing. So fast a quench leaves more disorder than a real glass has, and the composition may really crystallise or unmix.", "cell": "Number 3 of 6. One cell's values scatter about the glass's.", "atoms_in_the_cell": {"Al": 26, "O": 61, "Si": 11}, "structure": {"method": "A learned potential's quench, last relaxed in r²SCAN+rVV10 by our DFT code.", "cubic_cell_side_angstrom": 10.398, "positions_angstrom": {"Al": [[2.64, 4.75, 5.9], [6.0, 9.11, 5.65], [4.78, 4.15, 2.74], [0.62, 9.97, 7.0], [6.53, 4.14, 10.29], [9.75, 8.77, 2.08], [0.61, 1.18, 2.59], [4.82, 5.38, 7.87], [4.62, 9.23, 3.26], [5.22, 1.59, 1.71], [1.03, 6.24, 3.51], [3.81, 2.33, 7.23], [3.87, 8.64, 8.09], [8.32, 9.06, 10.07], [8.78, 2.22, 9.49], [3.13, 10.02, 5.94], [3.33, 0.72, 9.34], [8.25, 2.63, 4.92], [6.66, 1.41, 7.85], [3.02, 1.76, 4.04], [10.34, 4.78, 6.27], [7.99, 2.56, 1.97], [0.91, 2.77, 8.36], [1.5, 8.9, 3.87], [4.0, 6.28, 10.27], [7.54, 6.31, 6.17]], "O": [[6.93, 1.1, 2.2], [1.25, 4.2, 7.27], [8.3, 9.27, 2.9], [4.52, 2.33, 3.24], [6.49, 5.32, 7.19], [3.48, 6.39, 6.09], [4.99, 7.74, 4.2], [9.54, 1.93, 2.34], [0.06, 1.64, 9.54], [4.4, 9.57, 9.54], [4.2, 6.98, 8.55], [7.88, 5.9, 4.58], [7.87, 0.82, 8.99], [4.62, 7.57, 0.91], [9.03, 7.67, 0.73], [1.06, 5.19, 2.18], [0.25, 9.53, 8.64], [4.5, 8.98, 6.46], [9.65, 9.98, 0.52], [2.57, 2.13, 8.46], [2.53, 7.32, 3.71], [6.74, 9.17, 0.33], [1.09, 1.19, 4.32], [3.86, 5.05, 4.1], [8.63, 5.53, 2.12], [3.9, 1.85, 0.4], [7.39, 2.86, 6.43], [7.31, 8.03, 6.13], [1.54, 9.24, 5.63], [6.85, 10.28, 6.8], [6.01, 5.4, 2.74], [7.47, 5.65, 10.14], [5.98, 3.22, 1.37], [3.59, 1.32, 5.76], [6.05, 9.96, 4.1], [3.98, 4.06, 6.97], [4.97, 4.91, 9.63], [1.01, 5.57, 5.15], [8.16, 0.99, 4.54], [2.28, 6.18, 10.37], [9.9, 3.26, 5.31], [1.97, 0.16, 0.01], [9.43, 9.63, 6.36], [7.7, 3.55, 3.51], [10.14, 5.44, 10.32], [0.12, 7.7, 3.34], [8.82, 5.33, 6.93], [8.21, 3.19, 0.39], [3.21, 10.0, 3.97], [2.67, 9.94, 7.75], [0.79, 9.84, 2.53], [1.59, 3.59, 0.07], [8.14, 8.42, 8.47], [6.83, 3.27, 8.7], [0.68, 1.48, 6.86], [4.95, 1.39, 8.15], [2.16, 3.19, 5.06], [4.77, 10.06, 1.71], [2.12, 2.09, 2.29], [3.55, 4.25, 1.51], [9.27, 3.35, 8.19]], "Si": [[8.11, 9.22, 7.1], [1.2, 5.17, 0.58], [7.8, 4.03, 7.58], [0.47, 0.06, 9.9], [3.82, 6.63, 4.51], [7.51, 5.2, 3.21], [2.79, 2.93, 1.01], [5.2, 9.01, 0.47], [8.78, 6.05, 0.57], [0.83, 2.29, 5.46], [7.48, 0.11, 3.4]]}}, "density": {"method": "The volume that VASP's r²SCAN+rVV10 gave after the learned potential's quench.", "known_error": "It was 4% from the measured density (root mean square) in 45 oxide glasses and dense films.", "g_per_cm3": 2.93}, "thermal_conductivity": {"method": "Calculated by the harmonic theory of Allen and Feldman, in r²SCAN+rVV10 without spin, by our plane-wave PAW DFT code. That relaxed the cell's atoms again at its volume, to 0.003 eV/Å, and found its force constants by perturbation theory, at 500 eV and Γ. They were interpolated to 4×4×4 wavevectors, with the long-ranged forces of the Born charges. A mode's diffusivity sums its couplings to the others by the heat flux, and we gave that sum's delta function a Gaussian's standard deviation of 1.6 meV, which is four spacings of the lower half of the modes. The modes have Bose–Einstein statistics, and the structure is frozen at every temperature. Anharmonicity, the long free paths of sound waves, any electrons' heat and a film's interfaces are left out.", "known_error": "It usually reads low, and it failed its check on films. For about 55 bulk oxide glasses at room temperature, it gave a median 0.8 of the measured value, and 0.65 to 1.1 for eight in ten. About a quarter of those were measured as diffusivities, which we multiplied by our own heat capacities. For 19 oxide and nitride films the median was 0.8 too, but that range was 0.5 to 1.6, and it predicted the changes between one laboratory's films no better than assuming none. In–Zn and In–Ga–Zn oxides read 0.45 to 0.75, and no oxide of Hf or Zr could be checked. Other temperatures are nearly unchecked, and the cold values can be much lower still, as Si₃N₄'s was at 100 K.", "at_300_k_w_per_m_k": 1.23, "along_x_y_and_z_at_300_k_w_per_m_k": [1.29, 1.2, 1.21], "by_temperature_w_per_m_k": {"100 K": 0.501, "150 K": 0.769, "200 K": 0.972, "250 K": 1.12, "300 K": 1.23, "400 K": 1.38, "500 K": 1.46, "600 K": 1.52}}, "dielectric_response": {"method": "Perturbation theory in r²SCAN+rVV10 by our DFT code, on a shifted 2×2×2 mesh, with the ions' part from the harmonic modes at Γ. One soft mode can dominate that part in a cell.", "known_error": "These weren't themselves checked against measurements. In 356 oxide cells both constants were a median 2% above those of a method in VASP, whose static constant erred by about 25% against measured oxides. That one was 1.6 to 1.8 times too high for five of nine films with much La or Zr, and only 0.4 to 0.6 of the four highest measured constants, those of Nb₂O₅, SrTa₂O₆, LaLuO₃ and a bismuth borate.", "electronic_dielectric_constant": 2.64, "static_dielectric_constant": 8.65, "mean_born_charges_e": {"Al": 2.79, "O": -1.76, "Si": 3.15}}, "run_times": ["r²SCAN+rVV10 relaxation, perturbation theory with a field and Allen–Feldman sums in our DFT code (98 atoms): 338 s on 16 vCPUs (AMD EPYC)."]}